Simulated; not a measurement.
{"formula": "IrMoO6", "space_group": "P2_1/c", "property": "magnetic ground state among collinear orders", "method": {"name": "r²SCAN", "program": "The DFT code, and the DFT code for spin–orbit coupling, in r²SCAN's locally collinear form", "known_error": "On oxides and halides that come out as metals without a U in our tests, it told rightly whether a magnet has a net moment or is an antiferromagnet in 25 of 44, and gave moments to 32 of 38 that have no magnetic order. Its competing phases and elements may have used one too. Put on one zero, their energies agreed within 0.13 meV per atom in nine of ten, but about one magnetic run in fifty ended in another state."}, "notes": ["The moments are spins alone, and a site's is that within a sphere whose radius is about 0.4 of its atom's shortest bond. That holds only a third to three quarters of a 4d or 5d ion's spin.", "A label such as O1 counts that element's sites, in the structure's order.", "The values with spin–orbit coupling rest on a further run, with no atom moved and the spins started along c. All the others leave it out.", "Without a U, r²SCAN can turn an insulating oxide or halide with moments into a metal.", "The magnetic orders were compared without spin–orbit coupling, which is strong on Ir, and can change which is lowest.", "r²SCAN can give a metal moments that are too large, or that the real one lacks, and can choose the wrong order."], "caution": "Some of these results are doubtful; see the notes after them.", "values": {"magnetic_order": "antiferromagnetic", "kind_of_order_is_decided_in_this_method": true, "net_moment_μB_per_formula_unit": 0.0, "site_moments_μB": {"Ir": [0.56, -0.56], "O1": [0.1, -0.1], "O2": [0.09, -0.09], "O3": [0.09, -0.09]}, "with_spin_orbit": {"sizes_of_spin_moments_μB": {"Ir": 0.51}}, "without_it_on_the_same_k_points": {"sizes_of_spin_moments_μB": {"Ir": 0.62}}, "list_of_orders": [{"order": "the ground state's order (spins opposed in none of the Ir–Ir pairs at 5.20 Å and 4/5 at 5.25 Å)", "energy_meV_per_magnetic_atom": -34}, {"order": "spins opposed in all of the Ir–Ir pairs at 5.20 Å and 3/5 at 5.25 Å", "energy_meV_per_magnetic_atom": -18.0}, {"order": "no moments", "energy_meV_per_magnetic_atom": 0}, {"order": "parallel spins (0.2 μB on Ir)", "energy_meV_per_magnetic_atom": 19.1}]}, "structure": {"cell": {"a": 5.203, "b": 5.255, "c": 9.076, "beta": 124.97}, "sites": [["Ir", "2a", 0, 0, 0], ["Mo", "2d", 0.5, 0, 0.5], ["O", "4e", 0.1799, 0.2101, 0.472], ["O", "4e", 0.2625, 0.709, 0.4718], ["O", "4e", 0.3053, 0.0081, 0.2494]], "relaxed_in": "r²SCAN", "starting_structure": "a calculated one from the Alexandria database"}, "ground_state": {"method": "r²SCAN", "program": "The DFT code, and the DFT code for spin–orbit coupling, in r²SCAN's locally collinear form", "energy_above_hull_meV_per_atom": 123}, "notes_on_the_results": {"notes": ["By their coarse meshes of k-points, the list's energies can be several meV off.", "Spins are parallel out to 5.20 Å, and opposed in 4/5 of the Ir–Ir pairs at 5.25 Å and in none at 7.39 Å. The spins form alternating (001) layers, 3.7 Å apart.", "This is the lowest state found from 20 collinear starts. The list's distances and energies, per Ir, are from rougher runs with fewer k-points, on one structure close to the final one. With the two compared states relaxed and with the full k-points, this state lies 61 meV per Ir below the state without moments.", "Spin–orbit coupling takes the ground state's density of states at the Fermi level from 0.15 to 0.20 per eV per atom.", "The run with the coupling was started afresh, and also from larger moments. The starts ended within 0.1 meV per atom of each other, and the first is given. The spins' common axis was held where it started, and another may be lower in energy.", "With spin–orbit coupling, Ir's spin density can point many ways within each atom, and r²SCAN has no unique form for that. The run with it takes the locally collinear form, which follows the spin's direction at each point. The gap and Ir's spin can depend strongly on that choice, and on the code. The projected form, which is the DFT code's default and takes only the spin along one axis, tends to give narrower gaps, and the multicollinear form wider ones. None is known to be the most accurate.", "The integral of the spin density's size, whatever its direction, is 1.41 μB per formula unit with the coupling and 1.70 without it."]}}